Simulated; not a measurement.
{"formula": "LaMnSbO", "space_group": "P4/nmm", "property": "lattice thermal conductivity", "of": {"temperature_K": 300}, "method": {"name": "the phonons' Boltzmann equation with three-phonon, four-phonon and isotope scattering but none by spins, and wave-like tunnelling between branches, on forces from r²SCAN", "program": "The DFT code, phono3py 4.13 and FourPhonon 1.3, with our own scripts for the force constants", "known_error": "In our test of r²SCAN near 300 K on 44 crystals that are bonded in three dimensions, it lay typically 13% above single crystals' measured values and 50% above polycrystals', and one in ten was off by a factor of 2. None of those was a metal or a magnet, or held hydrogen."}, "notes": ["The crystal is taken as perfectly ordered, and any mixing of its elements on one kind of site, as in a solid solution, would usually lower the conductivity, and greatly if their masses differ widely.", "The conductivity is a mean over directions, for the perfect lattice as it is at 0 K, whether or not that survives to this temperature.", "The force constants were fitted to the forces in 90 randomly displaced supercells, with Born charges found by perturbation theory with PBEsol+U, on the crystal as relaxed in that, with a U of 3.9 eV on Mn.", "The forces are those of the antiferromagnetic state that was calculated, at 0 K. Heat that the spins carry is left out, and so is their scattering of phonons. That scattering would lower the lattice's part, above all where the spins are disordered. In our test at 300 K, MnF₂, MnO and MnTe, and NiO and Fe₂O₃ with a U, came out at 0.7 to 1.4 times their measured conductivities, but Cr₂O₃ at 3.4 times.", "The strongest bonds set the cubic forces' share, which says little of a loosely held atom.", "The carriers' medians are weighted by the heat that each mode carries, and that of the free path needn't be the product of the other two. These medians follow whichever modes still carry the heat, so more scattering can raise them.", "The carriers' speed along a direction is only its part that way, and the figures that name no direction are of the mean.", "Branches are counted from the lowest at each wavevector.", "The phonons' mesh has 1,183 wavevectors, and a listed mode's share of the heat is that of all its equivalent wavevectors together. The modes nearest Γ also stand for the longer waves that the mesh misses, so their shares, and those of the lowest frequencies, depend on the mesh.", "Tunnelling between branches is in the conductivity, and is left out of the shares of the heat and of the medians.", "The grains' walls are taken to scatter every phonon. The values by axis within one grain have the bulk crystal's tunnelling.", "The heat capacity and the diffusivity too are the vibrations' alone.", "Wavevectors q are in the reciprocal axes of the conventional cell.", "The values leave out spin–orbit coupling.", "The remaining notes are on the crystal's structure and ground state.", "r²SCAN can choose the wrong magnetic order, or give one to a crystal that really has none."], "caution": "The crystal's structure or ground state is in some doubt; see the notes after the results.", "values": {"conductivity_W_per_m_K": 6.3, "conductivity_by_axis_W_per_m_K": {"a": 7.7, "b": 7.7, "c": 3.6}, "isotopically_pure_conductivity_W_per_m_K": 6.3, "conductivity_in_100_nm_grains_W_per_m_K": 4.1, "conductivity_by_axis_within_one_100_nm_grain_W_per_m_K": {"a": 5.2, "b": 5.2, "c": 1.8}, "frequency_below_which_heat_is_carried_in_100_nm_grains_cm-1": {"50%": 68, "90%": 287}, "percent_of_heat_by_the_lowest_three_branches_in_100_nm_grains": 50, "lattice_thermal_diffusivity_mm2_per_s": 3.6, "isochoric_heat_capacity_MJ_per_m3_K": 1.76, "heat_carriers": {"median_free_path_nm": 35, "median_speed_km_per_s": 2.1, "median_lifetime_ps": 16, "percent_of_heat_capacity_that_carries_half_the_heat": 2.2}, "heat_carriers_along_the_best_direction": {"median_speed_km_per_s": 1.5, "median_lifetime_ps": 13, "percent_of_heat_capacity_that_carries_half_the_heat": 2.0}, "heat_carriers_along_the_worst_direction": {"median_speed_km_per_s": 1.8, "median_lifetime_ps": 43, "percent_of_heat_capacity_that_carries_half_the_heat": 0.3}, "frequency_below_which_heat_is_carried_cm-1": {"50%": 51, "90%": 172}, "percent_of_heat_by_frequency_cm-1": {"0 to 50": 48, "50 to 100": 35, "100 to 150": 5, "150 to 200": 3, "200 to 250": 1, "250 to 300": 2, "300 to 350": 4, "over 350": 2}, "percent_of_heat_by_branch": {"1": 19, "2": 18, "3": 26, "4": 5, "5": 7, "6": 5, "7 to 24": 19}, "modes_that_carry_the_most_heat": [{"branch": 3, "at": "q = (1/13, 0, 0)", "equivalent_wavevectors": 4, "frequency_cm-1": 27, "speed_km_per_s": 4.3, "lifetime_ps": 100, "percent_of_heat": 5.0}, {"branch": 1, "at": "q = (1/13, 0, 1/7)", "equivalent_wavevectors": 8, "frequency_cm-1": 17, "speed_km_per_s": 2.1, "lifetime_ps": 180, "percent_of_heat": 3.2}, {"branch": 3, "at": "q = (0, 0, 1/7)", "equivalent_wavevectors": 2, "frequency_cm-1": 17, "speed_km_per_s": 3.5, "lifetime_ps": 250, "percent_of_heat": 3.0}, {"branch": 3, "at": "q = (1/13, 0, 1/7)", "equivalent_wavevectors": 8, "frequency_cm-1": 32, "speed_km_per_s": 4.0, "lifetime_ps": 32, "percent_of_heat": 2.1}, {"branch": 2, "at": "q = (1/13, 1/13, 0)", "equivalent_wavevectors": 4, "frequency_cm-1": 23, "speed_km_per_s": 2.5, "lifetime_ps": 160, "percent_of_heat": 2.1}, {"branch": 2, "at": "q = (1/13, 0, 0)", "equivalent_wavevectors": 4, "frequency_cm-1": 16, "speed_km_per_s": 2.5, "lifetime_ps": 110, "percent_of_heat": 1.9}, {"branch": 3, "at": "q = (1/13, 1/13, 0)", "equivalent_wavevectors": 4, "frequency_cm-1": 37, "speed_km_per_s": 3.9, "lifetime_ps": 46, "percent_of_heat": 1.5}, {"branch": 2, "at": "q = (1/13, 0, 1/7)", "equivalent_wavevectors": 8, "frequency_cm-1": 20, "speed_km_per_s": 2.5, "lifetime_ps": 58, "percent_of_heat": 1.5}], "heat_capacity_weighted_anharmonic_linewidth_percent_of_frequency": 1.4, "cubic_forces_at_classical_thermal_displacements_percent_of_harmonic": 17, "four_phonon_percent_of_heat_carrying_phonons_scattering": 7, "tunnelling_percent_of_conductivity": 1}, "structure": {"origin_choice": 2, "cell": {"a": 4.246, "c": 9.614}, "sites": [["La", "2c", 0.25, 0.25, 0.3812], ["Mn", "2a", 0.75, 0.25, 0], ["Sb", "2c", 0.25, 0.25, 0.8221], ["O", "2b", 0.75, 0.25, 0.5]], "relaxed_in": "r²SCAN", "starting_structure": "a calculated one from the Materials Project"}, "ground_state": {"method": "r²SCAN", "program": "dft", "energy_above_hull_meV_per_atom": 0, "magnetic_order": "antiferromagnetic"}, "notes_on_the_results": {"notes": ["The conductivity would be 9% higher without four-phonon scattering, and 5% lower in the relaxation-time approximation.", "Our own correction for the longest sound waves, which phono3py's mesh samples poorly, gives 10% of the conductivity.", "By the fitted force constants, the lowest optical mode at Γ is 61 cm⁻¹, moving the atoms mostly perpendicular to c, with 49% of its kinetic energy on La, 28% on Sb and 19% on Mn; and the lowest mode of the waves that double the cell, at Z, is 36 cm⁻¹, moving the atoms mostly perpendicular to c, with 81% of its kinetic energy on La. Under 40 cm⁻¹ the fit can be off by tens of cm⁻¹, and can hide a weak instability.", "A separate calculation of its harmonic spectrum, by frozen waves, found no imaginary mode at its own wavevectors.", "The remaining notes are on the crystal's structure and ground state.", "Without a U, the gap in r²SCAN of a compound with moments on an open d shell can be several times too narrow."]}, "run_times": {"this_property": ["Drawing of randomly displaced supercells: 1 s on 4 vCPUs (Intel Xeon).", "r²SCAN single point, 94 runs (spin-polarised): from 14 s (24 atoms, 12 k-points) to 76 s (40 atoms, 3×3×3 k-mesh) on 16 vCPUs (AMD EPYC), summing to 38 min.", "PBEsol+U single point, 3 runs (8 atoms, spin-polarised): from 14 s (64 k-points) to 24 s (256 k-points) on 4 vCPUs (AMD EPYC), summing to 57 s.", "PBEsol+U relaxation (8 atoms, 100 k-points, spin-polarised, 6 steps): 25 s on 4 vCPUs (AMD EPYC).", "PBEsol+U single point with band energies, 2 runs (8 atoms, 216 k-points, spin-polarised): 17 s (bands at 13 k-points) and 30 s (bands at 91 k-points) on 4 vCPUs (AMD EPYC).", "PBEsol+U DFPT permittivity and Born charges with their ground state (8 atoms, 128 k-points, 128-point k-mesh for the field's response in a reduced basis, 1,176-point k-mesh for the sum of the electric susceptibility, spin-polarised): 2.7 min on 16 vCPUs (AMD EPYC).", "phono3py and FourPhonon, phonon Boltzmann transport with three-phonon scattering and randomly sampled four-phonon processes, after a fit of force constants to given forces (8 atoms, 1,183 three-phonon q-points): 3.3 min on 16 vCPUs (Intel Xeon).", "Together these used 12 vCPU-hours."]}}